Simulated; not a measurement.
{"formula": "Co2Ni5Cu", "space_group": "Immm", "property": "plasma frequency and Fermi velocity", "method": {"name": "r²SCAN", "program": "The DFT code and BoltzTraP2 26.3.1", "known_error": "In our tests on 28 metals, its plasma frequencies missed the measured ones by 13% in the median and were mostly too high, most of all in the magnets Fe and FeSn, at 1.7 and 2.6 times the measured."}, "notes": ["BoltzTraP2 interpolated the bands from 476 irreducible k-points. The sums over the Fermi surface are at 300 K, without spin–orbit coupling. The plasma frequency is Drude's, unscreened. All electrons are taken to have one mean free path λ, which isn't calculated. Correlations that make electrons heavier are left out.", "These are the figures of the magnetic order that is given, and can change much with that order.", "The remaining notes are on the crystal's structure and ground state.", "r²SCAN puts the magnetic metals Cr, Fe and Co too low in energy beside many of their compounds, so one that has been made can seem unstable, most of all where that element is among its competing phases.", "r²SCAN can give a metal moments that are too large, or that the real one lacks, and can choose the wrong order."], "values": {"plasma_frequency_eV": 5.55, "rms_fermi_velocity_1e5_m_per_s": 3.83, "resistivity_times_mean_free_path_1e-16_ohm_m2": 8.96, "lowest_plasma_frequency_eV": 4.94, "highest_plasma_frequency_eV": 6.56, "resistivity_times_mean_free_path_along_best_axis_1e-16_ohm_m2": 5.6, "resistivity_times_mean_free_path_along_worst_axis_1e-16_ohm_m2": 13.7, "spin_polarisation_of_current_percent": 71}, "structure": {"cell": {"a": 2.428, "b": 7.699, "c": 9.272}, "sites": [["Co", "4i", 0, 0, 0.2549], ["Ni", "2a", 0, 0, 0], ["Ni", "8l", 0, 0.2667, 0.3708], ["Cu", "2d", 0.5, 0, 0.5]], "relaxed_in": "r²SCAN", "starting_structure": "a calculated one from the Alexandria database"}, "ground_state": {"method": "r²SCAN", "program": "dft", "energy_above_hull_meV_per_atom": 109, "magnetic_order": "ferromagnetic"}, "notes_on_the_results": {"notes": ["The plasma frequency is 6.56 eV along a, 5.00 along c and 4.94 along b, with a root mean square of 5.55.", "The resistivity times λ is 5.60 × 10⁻¹⁶ Ω m² along a, 12.1 along c and 13.7 along b, with a harmonic mean of 8.96.", "The mean plasma frequency is 5.13 eV for the majority spin and 2.11 eV for the minority spin, which add in squares. In these sums the two spins have 0.15 and 0.72 states per eV and atom, with root-mean-square velocities of 8.63 and 1.60 × 10⁵ m/s. With one relaxation time, the current's spin polarisation is 71%, in favour of the majority spin."]}, "run_times": {"this_property": ["r²SCAN single point with band energies, 4 runs (8 atoms, 1,029 k-points, spin-polarised): from 21 s (bands at 158 k-points) to 40 s (bands at 238 k-points) on 16 vCPUs (Intel Xeon), summing to 2.1 min.", "BoltzTraP2, band interpolation and Boltzmann transport, 2 runs (8 atoms): 35 s (17 bands, 158 irreducible k-points) and 38 s (18 bands, 476 irreducible k-points) on 4 vCPUs (AMD EPYC).", "Together these used 38 vCPU-minutes."]}}